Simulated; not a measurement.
{"formula": "La2Ru2CP2", "space_group": "C2/m", "property": "orbital make-up of the electronic states", "method": {"name": "r²SCAN, with Löwdin's projections of the states", "program": "our DFT code", "known_error": "In our tests on 61 crystals, our DFT code and VASP agreed within 0.05 eV on a centre and 1 point on a share nine times in ten, but another choice of orbitals often changes a share by 10 to 60% of itself, and typically moves a centre by 0.1 eV, or by 0.3 for an early metal's d and 0.7 for a metal's p."}, "notes": ["Our DFT code projects the states on free atoms' orbitals, made orthogonal by Löwdin's method, and our own script averages over energy, so counts and shares are approximate.", "A shell's centre is the mean energy of the middle 80% of its filled states, over all its element's atoms, and its marks are the means around their 10% and 90% points. Its count includes its share of the bonds, so a formally empty shell has one too.", "Energies are from the Fermi level, and states are counted down to −12 eV, or −17 for La 5d, C 2p and P 3p. A shell may have gaps between its marks, so its centre is a mean and needn't be a level. Weight in a distant band can pull a mark far out, and the centre too.", "Densities of states are of both spins, and are converged to about 5%, except beside narrow peaks and in dips. Those at the Fermi level are averaged over about 0.1 eV, so beside a steep edge they take in its tail.", "The rest of the states lies in shells that aren't named, such as most elements' outer s, or in no orbital, as between the atoms. Most metals' empty p shells aren't projected on, so their neighbours' counts and shares take in part of that weight.", "The d shell of La is wide enough to take in part of the neighbours' states, so its weight in the filled states and at the Fermi level can be too high.", "The f shell of La is empty in the free atom, so its count is mixed in from other states, and its weight in the filled states and at the Fermi level depends much on the projection."], "structure": {"cell": {"a": 11.181, "b": 4.024, "c": 6.993, "beta": 125}, "sites": [["La", "4i", 0.436, 0, 0.6831], ["Ru", "4i", 0.1923, 0, 0.0755], ["C", "2a", 0, 0, 0], ["P", "4i", 0.1906, 0, 0.7349]], "relaxed_in": "r²SCAN", "starting_structure": "a calculated one from the Alexandria database"}, "values": {"filled_shells": {"La 5d": {"electrons_per_atom": 2.1, "centre_eV": null, "lower_mark_eV": null, "upper_mark_eV": -0.5}, "La 4f": {"electrons_per_atom": 0.2, "centre_eV": -2.09, "lower_mark_eV": -6.3, "upper_mark_eV": -0.2}, "Ru 4d": {"electrons_per_atom": 7.2, "centre_eV": -3.54, "lower_mark_eV": -6.6, "upper_mark_eV": -1.1}, "C 2p": {"electrons_per_atom": 2.9, "centre_eV": -4.36, "lower_mark_eV": -5.8, "upper_mark_eV": -1.9}, "P 3p": {"electrons_per_atom": 3.5, "centre_eV": -4.27, "lower_mark_eV": -5.8, "upper_mark_eV": -1.7}}, "states_at_the_fermi_level_per_eV_per_atom": 0.53, "mean_states_per_eV_per_atom_in_ranges_from_the_fermi_level": {"−1.5 to 0 eV": 0.46, "−0.3 to 0 eV": 0.47, "0 to 0.3 eV": 0.62, "0 to 1.5 eV": 0.65}, "shares_at_the_fermi_level_percent": {"Ru 4d": 35, "La 5d": 31, "P 3p": 12, "La 4f": 8, "C 2p": 6, "the rest": 8}, "states_at_the_fermi_level_per_eV_per_atom_of_its_element": {"La 5d": 0.57, "La 4f": 0.14, "Ru 4d": 0.66, "C 2p": 0.23, "P 3p": 0.23}}, "ground_state": {"method": "r²SCAN", "program": "our DFT code", "energy_above_hull_meV_per_atom": 19, "magnetic_order": "none"}, "notes_on_the_results": {"notes": ["Part of La 5d lies far down, among the s bands, which pull its lower mark down to −9.0 eV, and can pull its centre too, which comes out at −3.03 eV, so neither is given as a value.", "Within 1.5 eV of the Fermi level the density of states, per eV and atom and averaged over about 0.1 eV, is highest (1.09) at the upper end of that range. Within 1.5 eV of the Fermi level it is lowest (0.31) at −0.40 eV."]}, "run_times": {"this_property": ["Our DFT code, r²SCAN single point with density of states (7 atoms, 10×10×10 k-mesh, 19×19×19 k-mesh for the density of states): 58 s on 16 vCPUs (AMD EPYC)."]}}